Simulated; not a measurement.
{"material": "amorphous As₃₇Te₆₃", "nominal_atomic_percent": {"As": 37.0, "Te": 63.0}, "how_its_cells_were_made": "A learned potential (a NEP) cooled 6 melts of about 100 atoms (starting temperature 1200 K) at 0.7 K/ps, under 0.3 GPa, and another, PET-MAD, annealed them. VASP, in r²SCAN+rVV10 without spin, then relaxed each glass's atoms and volume at 0 K. The melts were cooled under a load, which was chosen to bring six trial glasses near their measured densities. So fast a quench leaves more disorder than a real glass has, and the composition may really crystallise or unmix.", "cells": 6, "density": {"method": "The volume that VASP's r²SCAN+rVV10 gave after the learned potential's quench.", "known_error": "It was about 4% under the measured density in 32 chalcogenide glasses and films.", "g_per_cm3": 5.39}, "thermal_conductivity": {"method": "Calculated by the harmonic theory of Allen and Feldman, in r²SCAN+rVV10 without spin, by our plane-wave PAW DFT code. That relaxed each cell's atoms again at its volume, to 0.003 eV/Å, and found its force constants by perturbation theory, at 300 eV and Γ. They were interpolated to 4×4×4 wavevectors, with the long-ranged forces of the Born charges. Those forces are left out in cells 2, 4, 5 and 6, and the levels there are smeared by 0.05 eV. A mode's diffusivity sums its couplings to the others by the heat flux, and we gave that sum's delta function a Gaussian's standard deviation of 0.28 to 0.3 meV, which is four spacings of the lower half of the modes. The modes have Bose–Einstein statistics, and the structure is frozen at every temperature. Anharmonicity, the long free paths of sound waves, any electrons' heat and a film's interfaces are left out.", "known_error": "It usually reads low, and it failed its check on changes. For about 35 chalcogenide glasses and films at room temperature, it gave a median of about 0.75 of the measured value, and 0.6 to 1.15 for eight in ten. Most bulk selenides read about 0.7, as did Ge₂Sb₂Te₅, the best-measured film, while one laboratory's films and two Te-rich glasses mostly read high. It followed the changes among bulk Ge–Ga–Se glasses, but among like tellurides it did worse than assuming none. Other temperatures are unchecked, and many such glasses soften or crystallise below 600 K.", "numerical_tests": "In tests on about ten chalcogenide cells, another k-point moved the value at 300 K by up to 4%, and the recommended 500 eV by about 1% at most. Leaving out the Born charges' forces lowered it by 2 to 6%. VASP's force constants, with our own sum, gave 7% more in one cell. Twice the atoms moved GeSe₂'s by −1 ± 3%.", "at_300_k_w_per_m_k": 0.129, "its_standard_error_over_the_cells": 0.002, "by_cell_at_300_k_w_per_m_k": {"1": 0.137, "2": 0.128, "3": 0.132, "4": 0.128, "5": 0.12, "6": 0.128}, "thermal_diffusivity_at_300_k_mm2_per_s": 0.107, "by_temperature_w_per_m_k": {"100 K": 0.122, "150 K": 0.126, "200 K": 0.128, "250 K": 0.128, "300 K": 0.129, "400 K": 0.129, "500 K": 0.129, "600 K": 0.13}, "notes_on_the_results": {"cautions": ["Cell 6: Its response to a field was very uneven, or off by over 10% by the program's estimate, so it was run again without the field."]}}, "minimum_thermal_conductivity": {"method": "Cahill and Pohl's formula, for comparison, with the speeds of sound from Voigt's averages of VASP's r²SCAN+rVV10 elastic constants. For those a learned potential proposed how the ions follow a strain.", "known_error": "It reads high. For about 35 chalcogenides, the value at 300 K was a median 1.3 times the measured one, and 1.1 to 2.1 for eight in ten. Such cells' Young's moduli average about 14% under the measured ones, so the speeds are probably a little low.", "longitudinal_and_transverse_speeds_km_per_s": [2.16, 1.18], "at_300_k_w_per_m_k": 0.24, "at_high_temperature_w_per_m_k": 0.24}, "thermodynamics": {"method": "Our harmonic sums over the same r²SCAN+rVV10 modes of our DFT code, at constant volume.", "known_error": "They weren't checked against measurements. They leave out anharmonicity, expansion, the glass transition and the configurational entropy.", "heat_capacity_j_per_g_k": {"100 K": 0.183, "150 K": 0.206, "200 K": 0.216, "250 K": 0.221, "300 K": 0.224, "400 K": 0.227, "500 K": 0.228, "600 K": 0.229}, "vibrational_entropy_at_300_k_j_per_k_and_mole_of_atoms": 47.6, "zero_point_energy_mev_per_atom": 20.2}, "vibrations": {"method": "Our sums over the same harmonic r²SCAN+rVV10 modes and Allen–Feldman diffusivities of our DFT code, with the cells pooled. A participation ratio is 1 where all atoms share a mode's energy equally.", "known_error": "They weren't checked against measurements. In four cells of various glasses, VASP's wavenumbers agreed within about 5 cm⁻¹ (root mean square). So small a cell describes the lowest band poorly, and overstates a localised mode's participation ratio.", "columns": ["per cent of the modes", "their mean diffusivity in mm²/s", "per cent of the conductivity at 300 K", "their mean participation ratio at Γ", "per cent of the infrared intensity at Γ, by the Born charges of cells 1 and 3"], "by_wavenumber_per_cm": {"0 to 20": [3.8, 0.432, 15.7, 0.4, 1.1], "20 to 40": [12.6, 0.245, 29.7, 0.46, 4.8], "40 to 60": [14.8, 0.17, 24.2, 0.44, 8.7], "60 to 80": [14.4, 0.119, 16.4, 0.42, 12.2], "80 to 100": [10.5, 0.071, 7.1, 0.33, 10.6], "100 to 120": [5.2, 0.031, 1.5, 0.18, 11.3], "120 to 140": [3.6, 0.017, 0.6, 0.09, 10.7], "140 to 160": [5.3, 0.018, 0.9, 0.09, 12.2], "160 to 180": [7.7, 0.019, 1.3, 0.12, 10.7], "180 to 200": [9.2, 0.018, 1.5, 0.13, 6.7], "200 to 220": [7.4, 0.013, 0.9, 0.09, 7.7], "220 to 240": [3.9, 0.004, 0.1, 0.05, 2.3], "240 to 260": [1.4, 0.002, 0.0, 0.03, 0.9], "260 to 280": [0.1, 0.0, 0.0, 0.03, 0.0]}}, "run_times": ["r²SCAN+rVV10 relaxation, perturbation theory with a field and Allen–Feldman sums in our DFT code, 3 runs (98 to 102 atoms): 1,242 to 3,218 s each on 16 vCPUs (AMD EPYC).", "r²SCAN+rVV10 relaxation, perturbation theory and Allen–Feldman sums in our DFT code, 4 runs (98 to 102 atoms): 902 to 3,504 s each on 16 vCPUs (AMD EPYC)."]}